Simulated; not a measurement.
{"subject": "Segregation of Ge to the coincidence interface of Ru(0001) with β-Si3N4(0001)", "series": ["Guests at the coincidence interface of Ru(0001) with β-Si3N4(0001), in which the guest changes", "Ge at the interfaces of Ru (hcp), in which the other material or the faces that meet changes"], "method": "Plane-wave PAW r²SCAN, at a cutoff of 510 eV, with no spin–orbit coupling, zero-point energy or entropy. The periodic cell has 318 sites and one guest for every 1.58 nm² of the interface, 13.5 Å from its images. Its size is fixed, and its second interface, whose atoms are held, is 12.5 Å away across the Ru. The learned potential PET-MAD proposed forms at the interface from 33 starts. r²SCAN relaxed 7 of those forms, mostly the likeliest to be lowest. The perfect crystal, in a cell of 96 sites, was searched likewise. The starts had the guest both on sites and in holes, and an atom that it replaces goes to the perfect crystal. A guest beside a vacancy wasn't tried, and a large one may lie lower there. Nor was it tried on the sites of the Si3N4 or inside that, where it may lie lower. Relaxations ran to 0.015 eV/Å, looser than the program's default, on 2 k-points with a Gaussian smearing of 0.25 eV. Each energy is a single point on 16 k-points, at a smearing of 0.15 eV, with a search for lower electronic states, extrapolated to no smearing. In those the program solves a few k-points and interpolates to the rest, which isn't its default, and the search's trials take a coarser mesh. The other cells' meshes are about as dense. The other methods are such single points on r²SCAN's lowest structures, scaled to their own volume of Ru: PBEsol (480 eV, lengths × 0.9954) and RPBE (480 eV, lengths × 1.0116). Neighbours are an element's atoms up to 1.25 times as far as its nearest. A segregation energy is a form's energy less that of the guest's lowest form in the perfect crystal, so a negative one means that the interface binds it. Whether the guest would dissolve or precipitate isn't tested.", "known_errors": "In our tests on 6 cases at interfaces, twice the area moved the lowest segregation energy by 0.04 eV on average (8% of the mean size, and at most 0.11 eV), and the change in the work of separation by 0.07 eV on average (8% of the mean size, and at most 0.18 eV). Harder searches on other potentials found a form over 0.05 eV lower, in the bulk or at the interface, in none of 20 random cases, and on the faces in 4 of 20. None of those tests had a compound wire or SiO2. ", "lab_check": "Too few measurements could be compared to pass or fail our segregation energies at interfaces. Against the only one, a loosely measured enthalpy at Al's interface with Al₂O₃, r²SCAN bound the guest too weakly, by 57% of the measured size.", "clean_interface": {"method": "r²SCAN", "surface_cells_of_wire_and_partner": [25, 3], "angle_between_their_shortest_lattice_vectors_deg": 30.0, "wire_strain_percent": 0, "partner_principal_strains_percent": [2.6, 2.6], "wire_thickness_A": 12.5, "partner_thickness_A": 12.0, "wire_atoms_in_a_full_layer": 25, "wire_atoms_added_at_the_interface": 0, "wires_outer_layers": [{"atoms": 25, "spacing_from_the_partners_first_layer_A": 2.01}], "pairs_across_the_interface": {"Ru-N": {"shortest_A": 2.09, "within_2.6_A": {"pairs_per_nm2": 11.4, "mean_A": 2.26}}, "Ru-Si": {"shortest_A": 2.3, "within_3.08_A": {"pairs_per_nm2": 17.1, "mean_A": 2.69}}}, "work_of_separation_J_m2": 2.63, "work_of_parting_one_layer_within_the_wire_J_m2": 5.14, "found_by": "learned potentials' searches over translations and the number of the wire's atoms, with the lowest forms relaxed in r²SCAN. The orientation and termination were chosen, and the interface was kept sharp."}, "in_the_perfect_crystal": [{"form": "in place of Ru", "r²SCAN": {"site_without_the_guest": {"neighbours": "12 Ru at a mean 2.67 Å", "Voronoi_volume_A3": 13.5}, "guest_to_neighbours_A": {"Ru": [2.66, 2.66, 2.66, 2.66, 2.66, 2.66, 2.73, 2.73, 2.73, 2.73, 2.73, 2.73]}, "guest_Voronoi_volume_A3": 13.9, "largest_move_of_the_host_A": 0.03, "guest_Bader_charge_e": 0.19}}], "at_the_interface": [{"form": "in place of Ru, 1.0 Å from the plane", "such_places_per_nm2": 0.63, "r²SCAN": {"site_without_the_guest": {"neighbours": "9 Ru at a mean 2.62 Å and 4 N at a mean 3.22 Å", "Voronoi_volume_A3": 15.0}, "guest_to_neighbours_A": {"Ru": [2.57, 2.57, 2.58, 2.6, 2.6, 2.6, 2.75, 2.75, 2.76], "N": [3.22, 3.22, 3.22, 3.31]}, "guest_Voronoi_volume_A3": 15.3, "largest_move_of_the_host_A": 0.07, "guest_Bader_charge_e": 0.22, "segregation_energy_eV": -1.3}}, {"form": "in place of Ru, 1.0 Å from the plane (the roomiest site)", "such_places_per_nm2": 1.89, "r²SCAN": {"site_without_the_guest": {"neighbours": "9 Ru at a mean 2.66 Å, 4 N at a mean 3.35 Å and 2 Si at a mean 3.29 Å", "Voronoi_volume_A3": 15.1}, "guest_to_neighbours_A": {"Ru": [2.56, 2.56, 2.57, 2.61, 2.65, 2.67, 2.73, 2.75, 2.84], "N": [3.13, 3.22, 3.69, 3.76, 3.91], "Si": [3.16, 3.63]}, "guest_Voronoi_volume_A3": 15.5, "largest_move_of_the_host_A": 0.11, "guest_Bader_charge_e": 0.21, "segregation_energy_eV": -0.95}}, {"form": "in place of Ru, 1.0 Å from the plane", "such_places_per_nm2": 1.89, "r²SCAN": {"site_without_the_guest": {"neighbours": "1 N at a mean 2.15 Å and 9 Ru at a mean 2.68 Å", "Voronoi_volume_A3": 14.2}, "guest_off_that_site_A": 0.36, "guest_to_neighbours_A": {"N": [2.01], "Ru": [2.63, 2.69, 2.69, 2.7, 2.71, 2.86, 2.89, 2.95, 2.97]}, "guest_Voronoi_volume_A3": 15.0, "largest_move_of_the_host_A": 0.14, "guest_Bader_charge_e": 0.52, "segregation_energy_eV": -0.69}}, {"form": "in place of Ru, 1.0 Å from the plane", "such_places_per_nm2": 1.89, "r²SCAN": {"site_without_the_guest": {"neighbours": "1 N at a mean 2.49 Å, 9 Ru at a mean 2.68 Å and 1 Si at a mean 2.62 Å", "Voronoi_volume_A3": 14.9}, "guest_to_neighbours_A": {"Ru": [2.56, 2.56, 2.59, 2.6, 2.62, 2.65, 2.7, 2.81, 2.85], "Si": [2.91], "N": [2.94, 3.41]}, "guest_Voronoi_volume_A3": 15.7, "largest_move_of_the_host_A": 0.28, "guest_Bader_charge_e": 0.19, "segregation_energy_eV": -0.67}}, {"form": "in place of Ru, 1.2 Å from the plane", "such_places_per_nm2": 1.89, "r²SCAN": {"site_without_the_guest": {"neighbours": "1 Si at a mean 2.30 Å, 9 Ru at a mean 2.63 Å and 5 N at a mean 3.41 Å", "Voronoi_volume_A3": 13.3}, "guest_to_neighbours_A": {"Si": [2.33], "Ru": [2.51, 2.55, 2.65, 2.65, 2.66, 2.66, 2.75, 2.78, 2.99], "N": [3.08, 3.17, 3.25, 3.57, 3.74]}, "guest_Voronoi_volume_A3": 14.0, "largest_move_of_the_host_A": 0.09, "guest_Bader_charge_e": -0.13, "segregation_energy_eV": -0.39}}, {"form": "in place of Ru, 3.1 Å from the plane", "such_places_per_nm2": 1.89, "r²SCAN": {"site_without_the_guest": {"neighbours": "12 Ru at a mean 2.67 Å", "Voronoi_volume_A3": 13.4}, "guest_to_neighbours_A": {"Ru": [2.5, 2.63, 2.63, 2.64, 2.67, 2.68, 2.71, 2.72, 2.73, 2.75, 2.78, 2.83]}, "guest_Voronoi_volume_A3": 13.7, "largest_move_of_the_host_A": 0.13, "guest_Bader_charge_e": 0.25, "segregation_energy_eV": -0.07}}, {"form": "in place of Ru, 1.0 Å from the plane (the tightest site)", "such_places_per_nm2": 1.89, "r²SCAN": {"site_without_the_guest": {"neighbours": "1 N at a mean 2.09 Å, 1 Si at a mean 2.44 Å and 9 Ru at a mean 2.68 Å", "Voronoi_volume_A3": 12.8}, "guest_to_neighbours_A": {"N": [1.97], "Ru": [2.51, 2.58, 2.64, 2.65, 2.67, 2.85, 2.9, 2.93, 3.06], "Si": [2.56]}, "guest_Voronoi_volume_A3": 13.4, "largest_move_of_the_host_A": 0.15, "guest_Bader_charge_e": 0.54, "segregation_energy_eV": 0.1}}], "lowest_form": {"segregation_energy_eV": {"r²SCAN": -1.3, "PBEsol": -1.37, "RPBE": -1.24}, "agreement": "The methods agree on the sign. In r²SCAN, PBEsol and RPBE the interface binds the guest. They span 0.13 eV, or 9% of the largest."}, "cohesion": {"method": "The cell is parted between its two materials by 13 Å of vacuum, with a dipole correction, and relaxed. The change in the work of separation is the guest's energy on the faces less that in its lowest form at the interface (Rice and Wang's measure), so a positive one strengthens it and a negative one embrittles it. This is ideal brittle parting, with no plasticity, and it matters only as far as the guest gathers there. r²SCAN relaxed 6 of the potential's forms on the faces. The two materials stay joined at the cell's second interface.", "lab_check": "This sort missed its lab check, of the sign of a guest's effect on adhesion. With the guest in the lowest form that counted on either face, r²SCAN (in some cases r²SCAN+rVV10) had the right sign in 12 of 13 cases where it lowers a measured adhesion, and in 6 of 11 where it raises one (3 of 11 before we found values on oxides' faces unsound, and stopped counting them). With the guest kept on the wire's face those were 9 of 13 and 9 of 11. Most of the measurements are loose, and a bare face can be far more reactive than a real one.", "doubts": ["Some of these results are doubtful; see the notes after them."], "with_the_guest_on_the_face_of_the_wire": {"form": "in place of Ru, 0.2 Å beyond the outermost plane of the face of Ru", "r²SCAN": {"site_without_the_guest": {"neighbours": "9 Ru at a mean 2.66 Å"}, "guest_to_neighbours_A": {"Ru": [2.72, 2.72, 2.72, 2.74, 2.74, 2.74, 2.75, 2.75, 2.75]}, "largest_move_of_the_host_A": 0.06, "guest_Bader_charge_e": 0.01, "change_in_work_function_eV": -0.03, "segregation_energy_eV": -1.83}, "change_in_work_of_separation_eV_per_guest": {"r²SCAN": -0.53, "PBEsol": -0.46, "RPBE": -0.45}, "at_this_coverage": {"r²SCAN": {"J_m2": -0.05, "percent_of_the_clean_work": -2.0}}, "agreement": "The methods agree on the sign. In r²SCAN, PBEsol and RPBE it lowers the work of separation of the interface. They span 0.08 eV, or 15% of the largest."}, "with_the_guest_on_the_face_of_the_other_material": {"form": "added, 1.0 Å beyond the outermost plane of the face of Si3N4", "r²SCAN": {"guest_to_neighbours_A": {"N": [1.87], "Si": [2.51, 2.75]}, "largest_move_of_the_host_A": 0.29, "guest_Bader_charge_e": 0.6, "change_in_work_function_eV": -0.25, "segregation_energy_eV": -0.22}, "change_in_work_of_separation_eV_per_guest": {"r²SCAN": 1.08, "PBEsol": 1.13, "RPBE": 0.95}, "at_this_coverage": {"r²SCAN": {"J_m2": 0.11, "percent_of_the_clean_work": 4.2}}, "agreement": "The methods agree on the sign. In r²SCAN, PBEsol and RPBE it raises the work of this parting, which isn't the easiest. They span 0.18 eV, or 16% of the largest."}, "notes_on_the_results": {"doubts": ["So its faces are metastable, and the value of a guest that disturbs them is unsure by up to about 0.7 eV.", "The bare Si3N4 is rough and soft. "]}}, "structure": {"about": "The lowest form at the interface, relaxed in r²SCAN, in Å, from the guest outwards. The interface is normal to z.", "cell": [[13.522, 0.0, 0.0], [-6.761, 11.71, 0.0], [0.0, 0.0, 24.551]], "atoms": "Ge 0.00 0.00 0.00; Ru -2.57 0.00 0.15; Ru 1.27 2.23 0.15; Ru 1.29 -2.23 0.15; Ru 1.39 -0.77 -2.06; Ru -1.36 -0.82 -2.06; Ru -0.03 1.59 -2.06; Ru 2.74 0.08 0.12; Ru -1.30 -2.42 0.12; Ru -1.45 2.35 0.12; N 2.26 1.13 1.99; N -2.12 1.39 1.99; N -0.15 -2.53 1.99; N 0.00 0.00 3.31; Ru 2.68 1.54 -2.08; Ru -0.01 -3.09 -2.08; Ru -2.68 1.55 -2.07; Si 1.73 0.21 3.38; Si -1.06 1.39 3.38; Si -0.69 -1.61 3.38; Ru 0.00 0.00 -4.18; Si 0.61 3.64 2.09; Si 2.84 -2.36 2.09; Si -3.47 -1.29 2.08; N 2.41 -1.41 3.48; N 0.01 2.80 3.48; N -2.43 -1.39 3.48; Ru 2.71 -3.05 -2.03; Ru 1.28 3.87 -2.03; Ru -4.00 -0.82 -2.03; Ru 4.07 -0.74 -2.00; Ru -2.69 -3.16 -2.00; Ru -1.39 3.90 -2.01; Si 3.37 2.48 2.05; Si 0.46 -4.17 2.05; Si -3.85 1.68 2.05; Ru -0.01 -4.73 -0.13; Ru 4.10 2.36 -0.13; Ru -4.10 2.37 -0.13; Ru 4.17 -2.26 0.05; Ru -0.13 4.75 0.05; Ru -4.05 -2.49 0.05; Ru 1.35 -2.34 -4.17; Ru 1.34 2.34 -4.17; Ru -2.71 0.00 -4.17; Ru 2.71 0.00 -4.18; Ru -1.36 -2.35 -4.18; Ru -1.36 2.35 -4.18; N 2.38 3.98 2.12; N 2.26 -4.06 2.12; N -4.65 0.07 2.12; Ru 2.63 4.54 -0.01; Ru 2.61 -4.55 -0.01; Ru -5.24 0.01 -0.01; Ru 5.40 0.10 0.09; Ru -2.61 -4.73 0.08; Ru -2.79 4.63 0.08; N 2.26 1.04 4.86; N -0.24 -2.48 4.86; N -2.03 1.44 4.86; N 4.56 -2.52 2.07; N -0.10 5.21 2.08; N -4.47 -2.69 2.08; Ru 4.06 3.92 -2.09; Ru 1.36 -5.48 -2.09; Ru -5.43 1.56 -2.09; Ru 5.47 1.55 -2.09; Ru -4.08 3.96 -2.09; Ru -1.40 -5.52 -2.09; N 4.30 2.48 3.51; N 0.00 -4.97 3.51; N -4.31 2.48 3.51; Si 2.96 -2.28 4.90; Si 0.49 3.71 4.90; Si -3.46 -1.43 4.90; Ru 4.06 -2.32 -4.15; Ru -4.04 -2.35 -4.15; Ru -0.02 4.68 -4.15; Ru -0.01 -4.68 -4.16; Ru 4.06 2.34 -4.16; Ru -4.06 2.35 -4.16; N 0.00 0.00 6.29; Si 3.28 2.48 4.90; Si 0.50 -4.09 4.90; Si -3.79 1.60 4.90; Ru 1.36 -0.79 -6.32; Ru 0.00 1.57 -6.32; Ru -1.37 -0.79 -6.32; Si 1.75 0.19 6.30; Si -1.05 1.42 6.30; Si -0.72 -1.62 6.30; Ru 5.41 -3.11 -2.02; N 2.24 3.91 4.87; N 2.26 -3.90 4.87; N -4.52 -0.01 4.87; Si 3.04 5.63 2.06; Si 3.35 -5.46 2.06; Si -6.41 -0.18 2.06; Ru 2.71 -4.67 -4.17; Ru 2.69 4.69 -4.17; Ru -5.40 -0.02 -4.17; Ru 5.42 0.00 -4.18; Ru -2.72 -4.69 -4.18; Ru -2.71 4.70 -4.18; N -4.41 4.86 1.98; N 2.48 -1.42 6.34; N -0.02 2.86 6.34; N -2.48 -1.45 6.34; Ru 2.71 1.56 -6.32; Ru -0.01 -3.13 -6.32; Si 5.66 -2.52 3.38; Ru -2.71 1.57 -6.32; Ru 4.05 -5.45 -2.03; Ru 6.77 -0.79 -2.03; Ru -6.74 2.28 0.06; Ru 5.44 -4.64 0.03; Ru -5.37 4.74 0.07; Ru 6.78 -2.40 0.03; N 4.71 -2.48 4.87; N -0.22 5.33 4.87; N -4.51 -2.85 4.87; Si -5.01 4.07 3.40; N -7.12 1.38 1.98; Ru 2.71 -3.14 -6.31; Ru 1.35 3.92 -6.31; Ru 4.06 -0.79 -6.32; Ru -4.07 -0.78 -6.31; Ru -1.36 3.91 -6.32; Ru -2.71 -3.12 -6.32; N 6.67 -1.07 3.46; N 4.35 -5.39 3.46; Si 2.97 5.53 4.87; Si 3.30 -5.34 4.87; Si -6.28 -0.20 4.87; N 4.28 2.46 6.34; N -0.02 -4.94 6.34; N -4.28 2.48 6.34; Ru -6.76 3.90 -2.01; N 2.26 1.04 7.74; N -0.24 -2.48 7.74; N -2.04 1.44 7.74; N -4.50 4.94 4.85; Ru 5.40 -4.68 -4.15; Ru 6.76 -2.34 -4.15; Ru -6.76 2.36 -4.20; Ru -5.43 4.68 -4.20; Ru 0.00 0.00 -8.42; Ru 4.05 3.92 -6.32; Ru 1.36 -5.47 -6.32; Ru -5.42 1.55 -6.32; N 6.76 -3.90 3.30; Ru 5.41 1.55 -6.34; Ru -1.37 -5.47 -6.34; Ru -4.06 3.91 -6.34; N -6.77 3.90 3.34; Si -7.50 2.30 3.40; N -7.00 1.42 4.85; Si 2.96 -2.28 7.78; Si 0.49 3.71 7.78; Si -3.47 -1.43 7.78; Si 3.29 2.47 7.78; Si 0.49 -4.09 7.78; Si -3.80 1.61 7.78; Si 5.71 -2.48 6.29; Ru 5.39 -3.13 -6.31; Ru 1.40 2.36 -8.44; Ru 1.34 -2.40 -8.44; Ru -2.75 0.04 -8.44; Ru 2.71 0.02 -8.47; Ru -1.38 2.34 -8.47; Ru -1.34 -2.37 -8.47; Si 6.10 -5.55 3.38; Ru 6.74 -5.47 -2.02; Ru 8.12 -3.13 -2.02; N 2.25 3.90 7.78; N 2.25 -3.90 7.78; N -4.51 0.00 7.78; Si -5.01 4.09 6.28; N -0.01 0.00 9.20; Ru 4.03 -5.47 -6.32; Ru 6.76 -0.76 -6.32; N 6.74 -1.04 6.31; Ru 8.05 -4.67 0.03; N 4.28 -5.35 6.31; Si 1.75 0.19 9.17; Si -1.05 1.43 9.17; Si -0.72 -1.62 9.17; N 4.72 -2.45 7.74; N -0.24 5.32 7.74; N -4.49 -2.87 7.74; Ru -8.18 4.69 0.06; Ru 4.05 2.37 -8.40; Ru 0.02 -4.70 -8.40; Ru -4.08 2.33 -8.40; N 2.48 -1.42 9.23; Ru 4.03 -2.34 -8.46; N -0.02 2.86 9.23; Ru -4.04 -2.33 -8.46; N -2.47 -1.44 9.23; Ru 0.00 4.66 -8.46; Si 8.51 -3.65 3.38; Si 2.96 5.52 7.74; Si 3.29 -5.33 7.74; Si -6.27 -0.19 7.74; N -6.77 3.90 6.27; N 6.76 -3.90 6.28; Si -7.78 5.34 3.40; Si -7.48 2.29 6.28; Ru 5.39 -0.01 -8.48; Ru -2.69 4.68 -8.48; Ru -2.72 -4.67 -8.48; Ru -6.77 3.90 -6.34; Ru 2.70 -4.71 -8.51; Ru 2.73 4.70 -8.51; Ru -5.44 0.02 -8.51; N -4.50 4.94 7.72; Ru 8.11 -4.69 -4.15; Ru -8.10 4.67 -4.20; Si 6.05 -5.52 6.29; N 4.28 2.47 9.22; N -0.01 -4.95 9.22; N -4.29 2.48 9.22; N -7.00 1.42 7.72; N -8.77 5.47 1.98; Ru 1.32 -0.86 -10.42; Ru 0.07 1.57 -10.42; Ru -1.41 -0.72 -10.42; Ru 8.11 -3.11 -6.31; Ru 6.77 -5.48 -6.31; N 2.27 1.09 10.57; N -0.19 -2.52 10.57; N -2.09 1.42 10.57; Ru 6.74 -2.32 -8.38; Ru 5.40 -4.71 -8.38; Ru 2.70 1.54 -10.61; Ru -0.02 -3.11 -10.61; Ru -2.70 1.57 -10.61; Si 5.72 -2.47 9.16; Ru -5.37 4.70 -8.49; Ru -6.77 2.30 -8.49; Ru 9.45 -5.47 -2.03; N 9.25 -5.25 3.46; Si -5.01 4.09 9.15; Si 8.51 -3.71 6.29; Ru 1.37 3.90 -10.51; Ru 2.69 -3.14 -10.51; Ru -4.07 -0.76 -10.51; Ru 3.96 -0.84 -10.58; Ru -1.26 3.85 -10.58; Ru -2.71 -3.02 -10.58; Si 2.96 -2.26 10.71; Si 0.47 3.70 10.71; Si -3.44 -1.44 10.71; Si -7.81 5.33 6.28; N -8.80 5.34 4.85; N 4.27 -5.33 9.17; N 6.76 -1.04 9.17; Si 3.31 2.49 10.70; Si 0.50 -4.12 10.70; Si -3.82 1.62 10.70; N 2.23 3.88 10.76; N 2.24 -3.88 10.76; N -4.49 -0.01 10.76; N 4.70 -2.47 10.57; N -0.21 5.31 10.57; N -4.50 -2.84 10.57; Ru 5.33 1.50 -10.54; Ru -1.37 -5.37 -10.54; Ru -3.97 3.87 -10.54; N -0.01 0.00 11.97; Ru 4.06 3.87 -10.63; Ru 1.31 -5.45 -10.63; Ru -5.39 1.58 -10.63; Si -7.48 2.29 9.15; N -6.77 3.90 9.17; N 6.76 -3.90 9.19; Ru 5.36 -3.12 -10.41; Si 1.82 0.30 12.04; Si -1.18 1.43 12.04; Si -0.66 -1.73 12.04; Si 6.03 -5.52 9.16; Si 2.94 5.50 10.63; Si 3.28 -5.30 10.63; Si -6.24 -0.20 10.63; N 9.25 -5.32 6.31; N 2.62 -1.27 12.13; N -0.22 2.91 12.13; N -2.42 -1.64 12.13; N -4.51 4.99 10.56; Ru 6.74 -0.80 -10.57; Ru 4.07 -5.47 -10.57; Ru 8.14 -4.67 -8.38; Ru 9.48 -5.48 -6.32; Ru -8.15 4.71 -8.49; N -6.95 1.41 10.56; N -8.80 5.35 7.72; Ru -6.77 3.90 -10.46; Si 8.52 -3.72 9.16; N 4.35 2.52 12.13; N 0.00 -5.03 12.13; N -4.37 2.51 12.13; Si -7.80 5.33 9.15; Si 5.71 -2.44 11.97; Ru 8.13 -3.09 -10.41; Ru 6.78 -5.51 -10.41; Si -5.02 4.17 11.99; N 6.72 -1.07 11.96; N 4.32 -5.35 11.96; N 9.24 -5.34 9.17; N -6.77 3.90 11.94; Si -7.40 2.25 11.99; N 6.76 -3.90 11.97; Si 6.01 -5.54 11.97; N -8.83 5.31 10.56; Si 8.55 -3.74 11.97; Ru 9.45 -5.45 -10.57; Si -7.88 5.28 11.99; N 9.23 -5.29 11.96"}, "run_times": ["relaxations with the learned potential PET-MAD, which propose the guest's sites, 3 runs (96 to 318 atoms): 141 to 429 s each on 16 vCPUs (AMD EPYC, Intel Xeon).", "r²SCAN relaxation, 3 runs (96 to 97 atoms): 80 to 413 s each on 8 vCPUs (AMD EPYC).", "r²SCAN single point, with a search for lower electronic states, in the DFT code, 2 runs (96 atoms): 664 to 1,255 s each on 8 vCPUs (AMD EPYC, Intel Xeon).", "PBEsol stresses of the perfect crystal, for its lattice, in the DFT code (2 atoms): 13 s on 16 vCPUs (AMD EPYC).", "PBEsol single point, with a search for lower electronic states, in the DFT code, 2 runs (96 atoms): 578 to 1,049 s each on 8 vCPUs (AMD EPYC, Intel Xeon).", "RPBE stresses of the perfect crystal, for its lattice, in the DFT code (2 atoms): 13 s on 16 vCPUs (AMD EPYC).", "RPBE single point, with a search for lower electronic states, in the DFT code, 2 runs (96 atoms): 464 to 588 s each on 8 vCPUs (AMD EPYC).", "r²SCAN relaxation, 9 runs (318 atoms): 434 to 1,754 s each on 16 vCPUs (AMD EPYC, Intel Xeon, Intel Xeon 6975P-C, Intel Xeon Platinum 8259CL).", "r²SCAN single point, with a search for lower electronic states, in the DFT code, 2 runs (318 atoms): 98 to 161 s each on one H200.", "r²SCAN single point, with a search for lower electronic states, in the DFT code, 7 runs (318 atoms): 1,752 to 6,322 s each on 32 vCPUs (AMD EPYC, Intel Xeon).", "PBEsol single point, with a search for lower electronic states, in the DFT code, 4 runs (318 to 319 atoms): 53 to 92 s each on one H100.", "PBEsol single point, with a search for lower electronic states, in the DFT code, 2 runs (318 atoms): 62 to 79 s each on one H200.", "RPBE single point, with a search for lower electronic states, in the DFT code, 4 runs (318 to 319 atoms): 57 to 91 s each on one H100.", "RPBE single point, with a search for lower electronic states, in the DFT code, 2 runs (318 atoms): 68 to 84 s each on one H200.", "r²SCAN relaxation (318 atoms): 30 s on one H200.", "r²SCAN relaxation, 7 runs (318 to 319 atoms): 20 to 40 s each on one H100.", "r²SCAN single point, with a search for lower electronic states, in the DFT code, 3 runs (318 to 319 atoms): 168 to 177 s each on one H100."]}